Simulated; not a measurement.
{"formula": "Pd3Au2Zn4", "space_group": "C2/m", "property": "orbital make-up of the electronic states", "method": {"name": "r²SCAN, with Löwdin's projections of the states", "program": "our DFT code", "known_error": "In our tests on 61 crystals, our DFT code and VASP agreed within 0.05 eV on a centre and 1 point on a share nine times in ten, but another choice of orbitals often changes a share by 10 to 60% of itself, and typically moves a centre by 0.1 eV, or by 0.3 for an early metal's d and 0.7 for a metal's p."}, "notes": ["Our DFT code projects the states on free atoms' orbitals, made orthogonal by Löwdin's method, and our own script averages over energy, so counts and shares are approximate.", "A shell's centre is the mean energy of the middle 80% of its filled states, over all its element's atoms, and its marks are the means around their 10% and 90% points. Its count includes its share of the bonds, so a formally empty shell has one too.", "In our tests against measurement (in arXiv:1505.05245 and arXiv:2007.11150), r²SCAN put the d states of Zn and Cd 1.6 to 3.2 eV too high.", "Energies are from the Fermi level, and states are counted down to −12 eV, or −17 for Zn 3d. A shell may have gaps between its marks, so its centre is a mean and needn't be a level. Weight in a distant band can pull a mark far out, and the centre too.", "Densities of states are of both spins, and are converged to about 5%, except beside narrow peaks and in dips. Those at the Fermi level are averaged over about 0.1 eV, so beside a steep edge they take in its tail.", "These states are calculated without spin–orbit coupling, which would split Au 5d."], "caution": "Some of these results are doubtful; see the notes after them.", "values": {"filled_shells": {"Pd 4d": {"electrons_per_atom": 9.6, "centre_eV": -2.96, "lower_mark_eV": -5.4, "upper_mark_eV": -1.6}, "Au 5d": {"electrons_per_atom": 9.8, "centre_eV": -5.1, "lower_mark_eV": -7.0, "upper_mark_eV": -3.0}, "Zn 3d": {"electrons_per_atom": 10.0, "centre_eV": -7.61, "lower_mark_eV": -8.0, "upper_mark_eV": -6.6}}, "states_at_the_fermi_level_per_eV_per_atom": 0.27, "mean_states_per_eV_per_atom_in_ranges_from_the_fermi_level": {"−1.5 to 0 eV": 0.36, "−0.3 to 0 eV": 0.27, "0 to 0.3 eV": 0.26, "0 to 1.5 eV": 0.27}, "shares_at_the_fermi_level_percent": {"Pd 4d": 24, "Au 5d": 5, "Zn 3d": 1, "the rest": 70}, "states_at_the_fermi_level_per_eV_per_atom_of_its_element": {"Pd 4d": 0.19, "Au 5d": 0.057, "Zn 3d": 0.007}}, "structure": {"cell": {"a": 8.04, "b": 4.096, "c": 8.161, "beta": 98.81}, "sites": [["Pd", "2a", 0, 0, 0], ["Pd", "4i", 0.3346, 0, 0.4234], ["Au", "4i", 0.3371, 0, 0.7817], ["Zn", "4i", 0.0073, 0, 0.3435], ["Zn", "4i", 0.3326, 0, 0.1078]], "relaxed_in": "r²SCAN", "starting_structure": "a calculated one from the Alexandria database"}, "ground_state": {"method": "r²SCAN", "program": "our DFT code", "energy_above_hull_meV_per_atom": 45, "magnetic_order": "none"}, "notes_on_the_results": {"notes": ["Within 1.5 eV of the Fermi level the density of states, per eV and atom and averaged over about 0.1 eV, is highest (0.62) at the lower end of that range. Within 1.5 eV of the Fermi level it is lowest (0.24) at +0.35 eV.", "The rest of the states lies in shells that aren't named, such as most elements' outer s, or in no orbital, as between the atoms. At the Fermi level it is so large that the named shells are a poor description. Most metals' empty p shells aren't projected on, so their neighbours' counts and shares take in part of that weight."]}, "run_times": {"this_property": ["Our DFT code, r²SCAN single point with density of states (9 atoms, 500 k-points, 2,592-point k-mesh for the density of states): 47 s on 16 vCPUs (AMD EPYC)."]}}